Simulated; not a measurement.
{"formula": "LaIr4Si2", "space_group": "P4_2/mnm", "property": "Bader charges", "method": {"name": "r²SCAN, with Bader's analysis of the density", "program": "our DFT code", "known_error": "In our tests on over 100 crystals, our DFT code's and VASP's mean charges of an element differed by 0.01 e in the median, and by about 0.3 e at most, in perchlorates, where our DFT code's match a calculation with all the electrons."}, "notes": ["A Bader charge is not an oxidation state: in a salt it's usually smaller, and in an alloy it also counts how the atoms share the space.", "Our own script averages the atoms' charges, and gives any maximum of the density on a bond between two like atoms of a non-metal or metalloid to those atoms.", "Electrons between the atoms, as in an electride, count as an atom's unless the density has a maximum there.", "The values leave out spin–orbit coupling."], "structure": {"cell": {"a": 7.696, "c": 3.846}, "sites": [["La", "2a", 0, 0, 0], ["Ir", "8i", 0.1616, 0.5759, 0], ["Si", "4f", 0.2721, 0.2721, 0]], "relaxed_in": "r²SCAN", "starting_structure": "a calculated one from the Alexandria database"}, "values": {"mean_charges_e": {"La": 1.6, "Ir": -0.77, "Si": 0.75}, "mean_basin_volumes_Å3": {"La": 18.7, "Ir": 18.3, "Si": 11.0}}, "ground_state": {"method": "r²SCAN", "program": "our DFT code", "energy_above_hull_meV_per_atom": 95, "magnetic_order": "none"}, "run_times": {"this_property": ["Our DFT code, r²SCAN single point with Bader charges (14 atoms, 400 k-points): 58 s on 4 vCPUs (Intel Xeon)."]}}